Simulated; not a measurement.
{"formula": "HfRu5Ga4", "space_group": "P4/mmm", "property": "optical response and colour of a metal", "method": {"name": "r²SCAN", "program": "dft", "known_error": "In our tests on 21 metals, its reflectance near 633 nm missed the measured one by 4 percentage points in the median, but by 19 to 28 in copper, TiN and AuAl₂, and in an earlier test by 38 in VN."}, "notes": ["The spectrum is that of independent particles, without local fields or spin–orbit coupling. The free electrons' damping isn't calculated, but taken as 0.1 eV. The transitions between bands are smeared by 0.1 eV, and their lifetimes, which would smooth peaks and dips, are left out.", "A reflectance is a flat surface's at normal incidence, and the colour is that of its mirror reflection in daylight. They and ε are means over polarisations. The film is free-standing and has that mean ε, and the sunlight is AM1.5G. The sphere is far smaller than the wavelength, and a value for a range is a mean over photon energy. The dip is the lowest clear local minimum from 390 to 750 nm, and its place is only rough.", "These are the figures of the magnetic order that is given, and can change much with that order. The plasma energy and colour can be far off if the moments are false.", "The lowest plasmon is taken as the first energy at which ε₁ rises through zero with an ε₂ under 2, or under 5 if that zero is sharp. The strongest peak of energy loss can lie far higher. Over 8 eV ε₁ often grazes zero, so the plasmon can be many eV wide, and another zero could have counted. Its energy hasn't been tested against measurement.", "The remaining notes are on the crystal's structure and ground state.", "The magnetic orders were compared without spin–orbit coupling, which is strong on Ru, and can change which is lowest."], "caution": "The crystal's structure or ground state is in some doubt; see the notes after the results.", "values": {"unscreened_plasma_energy_of_free_electrons_eV": 5.57, "least_unscreened_plasma_energy_over_polarisations_eV": 4.06, "polarisation_of_plasmon_and_onset": "across c", "lowest_plasmon_eV": 21.01, "interband_onset_eV": null, "reflectance_percent": {"450 nm": 43, "550 nm": 43, "633 nm": 37, "650 nm": 36}, "permittivity_at_633_nm": {"ε1": 6.3, "ε2": 10}, "dip_in_reflectance": {"wavelength_nm": 660, "reflectance_percent": 36}, "interband_ε2": {"0.5 eV": 54, "0.75 eV": 22, "1 eV": 12, "1.25 eV": 6.5, "1.5 eV": 6.1, "2 eV": 10, "3 eV": 16, "5 eV": 8.5}, "colour_CIELAB": {"L*": 71, "a*": -4, "b*": -2, "C*": 4}, "sunlight_absorbed_by_an_opaque_piece_percent": 44, "daylight_through_a_10_nm_film_percent": 32, "width_of_hyperbolic_range_eV": 0.0, "absorption_of_a_small_sphere_in_water_um2_per_um3": {"400 to 700 nm": 13, "700 to 1350 nm": 10}, "mean_interband_ε2_from_800_to_2500_nm": 16}, "structure": {"cell": {"a": 3.08, "c": 14.961}, "sites": [["Hf", "1a", 0, 0, 0], ["Ru", "1d", 0.5, 0.5, 0.5], ["Ru", "2h", 0.5, 0.5, 0.1095], ["Ru", "2h", 0.5, 0.5, 0.3043], ["Ga", "2g", 0, 0, 0.2066], ["Ga", "2g", 0, 0, 0.4017]], "relaxed_in": "r²SCAN", "starting_structure": "a calculated one from the Alexandria database"}, "ground_state": {"method": "r²SCAN", "program": "dft", "energy_above_hull_meV_per_atom": 55, "magnetic_order": "ferromagnetic", "kind_of_order_is_decided_in_this_method": false}, "notes_on_the_results": {"notes": ["The free electrons' plasma energy is 5.57 eV (6.2 across c and 4.1 along c). The plasmon is given for light polarised across c, where the crystal conducts best. That polarisation's ε₁ first rises through zero at 1.54 eV, but with an ε₂ of 6.1 that is too damped to count as a plasmon. The lowest zero that is sharp, or has little loss, is the plasmon at 21.01 eV.", "Up to 8 eV, the mean ε₂ of the transitions between bands has local peaks of 16 at 3.2 eV and 11 at 6.8 eV. For light polarised across c, the ε₂ of the transitions between bands is already over 1 at 0.3 eV, the lowest energy that is looked at, so no onset is given. A clear window, in which it stays under 1 just above the plasmon, is looked for only where the plasmon lies under 5 eV.", "At 633 nm, depending on the polarisation, it reflects 36% across c and 38% along c, a contrast of 2 points.", "Between 0.5 and 5 eV, a small sphere of it in water absorbs with its most prominent peak at 1.46 eV, where its cross-section for each volume is 24 μm² per μm³ and ε is −3.1 + 5.4i for the polarisation that absorbs most. By 5 eV that cross-section has risen further, to 54. The sphere's plasmon needs ε₁ near −3.5 and a small ε₂.", "From 4.02 eV to 5.04 eV, ε₁ is negative for one polarisation and positive for another, and that is the widest of several such stretches. But to count as hyperbolic it has to be larger in size than ε₂ in both, and no such range is 0.05 eV wide. Within that stretch it comes nearest at 4.84 eV, where ε is −1.2 + 8.7i across c and 2.5 + 11i along c.", "The remaining notes are on the crystal's structure and ground state.", "The magnetic order is undecided, since the lowest states are too close to rank with confidence. DFT often gives a metal weak moments that the real one lacks, so this one's may not be real."]}, "run_times": {"this_property": ["r²SCAN single point with independent-particle optics (10 atoms, 676 k-points, 338-point k-mesh for the optics, 156 bands, k·p interpolation between the k-points, spin-polarised): 67 s on 16 vCPUs (AMD EPYC)."]}}